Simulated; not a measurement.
{"title": "The resistivity that dilute Cl adds to Ir", "method": "Plane-wave PAW DFT in our DFT code, at 570 eV with a Fermi–Dirac smearing of 0.1 eV. In a small cell of 64 sites, r²SCAN relaxed each defect from one or more shaken starts with no symmetry, and the lowest end was searched for lower electronic and magnetic states in each functional but LAK, which is run without spin, and only where r²SCAN finds no moment. A moment that gains under 0.01 eV is dropped. That form, and up to two within 0.2 eV of it, were then relaxed with their symmetry held in a large cell of 216 sites at the crystal's own lattice, which chose between them. The resistivity is that of a lone defect in the infinite metal, to all orders in the large cell's self-consistent potential (on 3×3×3 k-points), and is averaged over its equivalent sites and orientations. One at.% is one defect for each 100 of the crystal's atoms. PBEsol, RPBE and LAK take the same structure, scaled to their own volume of the crystal. It's the cold, dilute limit, with no phonons, clusters or Kondo effect, and with no spin–orbit coupling unless that is named.", "our tests": "In our r²SCAN tests on about ten symmetric defects in six good metals, a denser mesh or a smearing of 0.04 eV changed the resistivity by at most 2%, and a cell of half the size by at most 4% (or 5% for one very weak scatterer). On 28 impurities' places, about twice as many fresh starts of the same kinds found nothing lower by more than about 0.01 eV, but other kinds of start often did. The functionals' spread is no bound on the error. Every guest between the sites also had a separate search, which began with it in a host atom's place. That found a lower form for about one in twelve, all in compounds, and their records give that form or tell of it. About half of all the guests between the sites also had a wider search in VASP, which led to a form lower than ours for about 4% of them, so some of the rest probably have one too. Where H, B, C, N, O, F, P, S, Cl or Ar stands for a host atom, it was also searched from farther off that site. That found a lower form or pair at about one site in five, as their records say. Other guests had that search only in a few roomy hosts. About 600 of the searched sites also had a wider search in VASP, which led to a still lower form or pair at about 4% of them, so some of the rest probably have one too.", "lab check": "This method passed its lab check on elemental metals. The main method differed from the measured residual resistivities of 67 solutes and vacancies, in 12 elemental metals, by 30% on average, where our limit for passing is 35%. The 6 vacancies were off by a factor of 1.6 on average (5 too high), and the 12 solutes in cobalt by a factor of 1.6 on average (11 too low). The worst was a magnetic solute, too low by a factor of 4.9 in r²SCAN, but within a quarter in three other functionals. The main method differed from 6 less certain values, among them Ru's only two, by a factor of 2.3 on average. We found no measurement for Rh, Ir or a compound.", "host": {"formula": "Ir", "structure": "fcc", "space group": "Fm-3m (225)", "a, b and c in r²SCAN, Å": [3.846, 3.846, 3.846]}, "defects": [{"defect": "Cl between the sites", "the added resistivity in the dilute limit, in µΩ·cm per at.%, as a mean over directions": {"r²SCAN": 5.5, "PBEsol": 5.47, "RPBE": 5.55, "LAK": 5.69}, "the methods' range, as % of their mean": 4, "that resistivity from the small cell, in r²SCAN": {"relaxed": 4.95, "relaxed, with spin–orbit coupling": 5.67}, "the relaxed defect, in r²SCAN": {"nearest atoms' distances from it, Å (and those of their sites in the perfect crystal)": ["4 Ir at 2.07 (1.67)"], "largest move of a host atom, Å": 0.41, "swelling of the crystal at a fixed number of sites, Å³, from the stress": 23.3, "Bader charge, e": -0.34}, "search": {"starts": 3, "of which ended in this form": 2, "next lowest ends, in r²SCAN": [{"eV higher, in the large cell": 0.79, "nearest atoms": {"Ir": 6}, "shortest distance, Å": 2.19}]}, "doubts": ["Some of these results are doubtful; see the notes after them."], "notes_on_the_results": {"doubts": ["Its r²SCAN energy of formation is about 0.6 eV lower than in the small cell, and so may not have converged."]}}, {"defect": "Cl on the Ir site", "the added resistivity in the dilute limit, in µΩ·cm per at.%, as a mean over directions": {"r²SCAN": 5.2, "PBEsol": 5.13, "RPBE": 5.17, "LAK": 5.38}, "the methods' range, as % of their mean": 5, "that resistivity from the small cell, in r²SCAN": {"relaxed": 5.26, "with the host's atoms left on their sites": 4.84, "relaxed, with spin–orbit coupling": 5.93}, "the relaxed defect, in r²SCAN": {"nearest atoms' distances from it, Å (and those of their sites in the perfect crystal)": ["3 Ir at 2.33 (2.25)", "6 Ir at 2.84 (2.79)"], "largest move of a host atom, Å": 0.1, "distance from the site's middle, Å": 0.61, "swelling of the crystal at a fixed number of sites, Å³, from the stress": 4.4, "Bader charge, e": -0.31}, "search": {"starts": 2, "of which ended in this form": 2}, "doubts": ["Some of these results are doubtful; see the notes after them."], "notes_on_the_results": {"doubts": ["Its r²SCAN energy of formation is about 0.3 eV higher than in the small cell, and so may not have converged."]}}], "where it sits": {"about": "Each place's energy over the lowest one's, in eV, with any host atom that it replaces returned to the crystal. Vibrations are left out, and this doesn't say how much dissolves.", "between the sites": {"r²SCAN": 3.75, "PBEsol": 3.97, "RPBE": 3.61}, "on the Ir site": {"r²SCAN": 0.0, "PBEsol": 0.0, "RPBE": 0.0}}, "series": ["The resistivity of Cl between the sites in conductors for wiring", "The resistivity of foreign atoms between the sites of Ir", "The resistivity of Cl in place of an atom in conductors for wiring", "The resistivity of foreign atoms on the Ir site of Ir"], "structures, in r²SCAN": {"crystal": {"primitive vectors, Å": [[0.0, 1.9228, 1.9228], [1.9228, 0.0, 1.9228], [1.9228, 1.9228, 0.0]], "atoms, Å": ["Ir 0 0 0"], "supercell, in primitive vectors": [[6, 0, 0], [0, 6, 0], [0, 0, 6]]}, "Cl between the sites": {"place in the crystal, Å": [0.961, 0.961, 0.961], "nearest atoms, from there": ["Cl 0 0 0", "Ir -1.195 -1.195 -1.195", "Ir 1.195 1.195 -1.195", "Ir 1.195 -1.195 1.195", "Ir -1.195 1.195 1.195", "Ir 2.906 0.964 0.964", "Ir -0.964 -2.906 0.964", "Ir -0.964 0.964 -2.906", "Ir 0.964 2.906 0.964", "Ir -2.906 -0.964 0.964", "Ir 0.964 0.964 2.906", "Ir -0.964 -0.964 2.906", "Ir -2.906 0.964 -0.964", "Ir -0.964 2.906 -0.964", "Ir 0.964 -0.964 -2.906", "Ir 0.964 -2.906 -0.964", "Ir 2.906 -0.964 -0.964"]}, "Cl on the Ir site": {"place in the crystal, Å": [0.0, 0.0, 0.0], "nearest atoms, from there": ["Cl 0.352 0.352 0.352", "Ir -1.921 -1.921 -0.001", "Ir -1.921 -0.001 -1.921", "Ir -0.001 -1.921 -1.921", "Ir -0.019 -1.97 1.948", "Ir -0.019 1.948 -1.97", "Ir -1.97 -0.019 1.948", "Ir -1.97 1.948 -0.019", "Ir 1.948 -0.019 -1.97", "Ir 1.948 -1.97 -0.019", "Ir 1.973 1.973 -0.064", "Ir 1.973 -0.064 1.973", "Ir -0.064 1.973 1.973", "Ir -3.823 -0.005 -0.005", "Ir -0.005 -3.823 -0.005", "Ir -0.005 -0.005 -3.823", "Ir -0.011 -0.011 3.841", "Ir -0.011 3.841 -0.011", "Ir 3.841 -0.011 -0.011", "Ir -3.841 -1.921 -1.921", "Ir -1.921 -3.841 -1.921", "Ir -1.921 -1.921 -3.841"]}}, "run_times": ["r²SCAN relaxation of the perfect crystal in our DFT code (1 atoms): 4 s on 8 vCPUs (AMD EPYC).", "r²SCAN relaxations from several starts, without symmetry, in our DFT code, 2 runs (64 to 65 atoms): 664 to 1,086 s each on 16 vCPUs (AMD EPYC).", "r²SCAN relaxation in our DFT code, 3 runs (216 to 217 atoms): 191 to 474 s each on 16 vCPUs (AMD EPYC).", "r²SCAN search for lower electronic states in our DFT code, 2 runs (64 to 65 atoms): 774 to 795 s each on 16 vCPUs (AMD EPYC).", "PBEsol stresses of the perfect crystal, for its volume, in our DFT code (1 atoms): 7 s on 8 vCPUs (AMD EPYC).", "PBEsol search for lower electronic states in our DFT code, 2 runs (64 to 65 atoms): 375 to 434 s each on 16 vCPUs (AMD EPYC).", "RPBE stresses of the perfect crystal, for its volume, in our DFT code (1 atoms): 7 s on 8 vCPUs (AMD EPYC).", "RPBE search for lower electronic states in our DFT code, 2 runs (64 to 65 atoms): 451 to 454 s each on 16 vCPUs (AMD EPYC).", "r²SCAN residual resistivity in our DFT code, 4 runs (64 to 217 atoms): 72 to 502 s each on 16 vCPUs (AMD EPYC).", "PBEsol residual resistivity in our DFT code, 2 runs (216 to 217 atoms): 350 to 536 s each on 16 vCPUs (AMD EPYC).", "RPBE residual resistivity in our DFT code, 2 runs (216 to 217 atoms): 491 to 543 s each on 16 vCPUs (AMD EPYC).", "LAK stresses of the perfect crystal, for its volume, in our DFT code (1 atoms): 8 s on 8 vCPUs (AMD EPYC).", "LAK residual resistivity in our DFT code (217 atoms): 538 s on 16 vCPUs (AMD EPYC).", "r²SCAN+SOC residual resistivity in our DFT code, 2 runs (64 to 65 atoms): 489 to 501 s each on 16 vCPUs (AMD EPYC).", "r²SCAN single point on the perfect supercell in our DFT code, 2 runs (64 to 216 atoms): 8 to 32 s each on 16 vCPUs (AMD EPYC).", "PBEsol single point on the perfect supercell in our DFT code (216 atoms): 30 s on 16 vCPUs (AMD EPYC).", "RPBE single point on the perfect supercell in our DFT code (216 atoms): 29 s on 16 vCPUs (AMD EPYC).", "r²SCAN stresses of the perfect crystal, for its volume, in our DFT code (1 atoms): 6 s on 8 vCPUs (AMD EPYC).", "r²SCAN residual resistivity in our DFT code, in which at least one calculation stopped for want of memory: 557 s on 16 vCPUs (AMD EPYC).", "r²SCAN residual resistivity in our DFT code (216 atoms): 33 s on one H200.", "LAK residual resistivity in our DFT code, in which at least one calculation stopped for want of memory: 352 s on 16 vCPUs (AMD EPYC).", "LAK residual resistivity in our DFT code (216 atoms): 30 s on one H200."]}